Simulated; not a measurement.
{"formula": "CsScVI6", "space_group": "P312", "property": "magnetic ground state among collinear orders", "method": {"name": "r²SCAN+U+rVV10 (U = 1 eV on V)", "program": "dft", "known_error": "On oxides and halides with a U in our tests, it told rightly whether a magnet has a net moment or is an antiferromagnet in 158 of 184, missed measured ordered moments by 0.3 μB on average, and gave an order to 10 of 11 that really have none. Its competing phases and elements may have used any of our builds. Put on one zero, their energies agreed within 0.13 meV per atom in nine of ten, but about one magnetic run in fifty ended in another state."}, "notes": ["The moments are spins alone, and a site's is that within a sphere whose radius is about 0.4 of its atom's shortest bond.", "The values with spin–orbit coupling rest on a further run, with no atom moved and the spins started along c. All the others leave it out.", "In our tests on five chlorides and bromides, the gap in r²SCAN with a U was up to 1.5 eV too narrow."], "caution": "Some of these results are doubtful; see the notes after them.", "values": {"magnetic_order": "ferromagnetic", "kind_of_order_is_decided_in_this_method": false, "net_moment_μB_per_formula_unit": 3.0, "magnetisation_T": 0.086, "site_moments_μB": {"V": 2.69}, "with_spin_orbit": {"sizes_of_spin_moments_μB": {"V": 2.69}, "net_spin_moment_μB_per_formula_unit": 3.0}, "without_it_on_the_same_k_points": {"sizes_of_spin_moments_μB": {"V": 2.69}, "net_spin_moment_μB_per_formula_unit": 3.0}, "list_of_orders": [{"order": "spins opposed in none of the V–V pairs at 7.33 Å and all at 8.72 Å", "energy_meV_per_magnetic_atom": 0.0}, {"order": "parallel spins", "energy_meV_per_magnetic_atom": 0}, {"order": "spins opposed in 2/3 of the V–V pairs at 7.33 Å and all at 8.72 Å", "energy_meV_per_magnetic_atom": 0.7}, {"order": "spins opposed in 2/3 of the V–V pairs at 7.33 Å and none at 8.72 Å", "energy_meV_per_magnetic_atom": 0.7}]}, "structure": {"cell": {"a": 7.33, "c": 8.716}, "sites": [["Cs", "1a", 0, 0, 0], ["Sc", "1d", "1/3", "2/3", 0.5], ["V", "1f", "2/3", "1/3", 0.5], ["I", "6l", 0.3605, 0.0022, 0.6891]], "relaxed_in": "r²SCAN+U+rVV10 (U = 1 eV on V)", "starting_structure": "a calculated one from the Alexandria database"}, "ground_state": {"method": "r²SCAN+U+rVV10", "program": "dft", "energy_above_hull_meV_per_atom": 65}, "notes_on_the_results": {"notes": ["By their coarse meshes of k-points, the list's energies can be several meV off.", "The magnetic order is undecided, since the lowest states are too close to rank with confidence. One of them has opposed spins and no net moment, and the values are for another. The spins lie 7.3 Å or more apart and hardly couple, so they would be paramagnetic at all but the lowest temperatures.", "This is the lowest state found from five collinear starts. The list's distances and energies, per V, are from rougher runs with fewer k-points, on the structure relaxed from parallel spins. With the full k-points, and relaxed only where that promised a gain, the best other state lies within 0.1 meV per V of it. In the rougher runs, an opposed order at +0.7 meV per V has a gap in r²SCAN+U+rVV10 that is 0.06 eV wider than parallel spins'. The list leaves out the state without moments, which lies at +3114."]}}